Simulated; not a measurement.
{"formula": "RbLiBr2", "space_group": "Cmcm", "property": "infrared spectrum", "method": {"name": "r²SCAN+rVV10, from the harmonic vibrations at Γ and the Born charges, with the response to a field in r²SCAN", "program": "dft", "known_error": "In our tests of r²SCAN on 200 measured infrared and Raman lines of 41 crystals, half of the frequencies were within 1.6% and nine in ten within 7%, soft ones worst, but no intensity was compared with a measurement."}, "notes": ["By symmetry, the optical modes are 3Ag + 3B1g + 3B3g, seen in Raman spectra alone; 4B1u + 4B2u + 3B3u, seen in infrared spectra alone; and Au, seen in neither.", "Only a few kinds of bond are examined in naming a mode's motion, so it may also stretch others.", "The lines are at their harmonic, transverse frequencies, and a negative one is imaginary. Stability away from Γ wasn't calculated. Intensities are areas, averaged over directions and for a mole of the formula as it's written. A relative one has the largest as 100, and is null where symmetry forbids the line. Brackets give the direction of the field that is absorbed. Only the main shares of the kinetic energy are given.", "The remaining notes are on the crystal's structure and ground state.", "The gap of a halide in r²SCAN+rVV10 is typically 25 to 35% too narrow, by our tests."], "caution": "Some of these results are doubtful; see the notes after them.", "structure": {"cell": {"a": 4.334, "b": 15.041, "c": 7.524}, "sites": [["Rb", "4c", 0, 0.3733, 0.25], ["Li", "4c", 0, 0.1083, 0.25], ["Br", "4a", 0, 0, 0], ["Br", "4c", 0, 0.6962, 0.25]], "relaxed_in": "r²SCAN+rVV10", "starting_structure": "a measured one from the Crystallography Open Database"}, "values": {"infrared_active_lines": 11, "strongest_line_cm-1": 278, "its_intensity_km_per_mol": 179, "total_intensity_km_per_mol": 574, "highest_polar_longitudinal_frequency_cm-1": 372, "lines": [{"frequency_cm-1": -7, "symmetry": "B1u (∥ c)", "relative_intensity": 6, "raman_active": false, "kinetic_energy": "Br 72%, Rb 28%"}, {"frequency_cm-1": 46, "symmetry": "B3g", "relative_intensity": null, "raman_active": true, "kinetic_energy": "Br 80%, Rb 20%"}, {"frequency_cm-1": 57, "symmetry": "B1g", "relative_intensity": null, "raman_active": true, "kinetic_energy": "Br 64%, Rb 32%"}, {"frequency_cm-1": 62, "symmetry": "B3g", "relative_intensity": null, "raman_active": true, "kinetic_energy": "Rb 80%, Br 20%"}, {"frequency_cm-1": 62, "symmetry": "Au", "relative_intensity": null, "raman_active": false, "kinetic_energy": "Br 100%"}, {"frequency_cm-1": 66, "symmetry": "Ag", "relative_intensity": null, "raman_active": true, "kinetic_energy": "Rb 53%, Br 45%"}, {"frequency_cm-1": 68, "symmetry": "B3u (∥ a)", "relative_intensity": 0, "raman_active": false, "kinetic_energy": "Br 90%"}, {"frequency_cm-1": 78, "symmetry": "B1u (∥ c)", "relative_intensity": 0, "raman_active": false, "kinetic_energy": "Br 90%"}, {"frequency_cm-1": 79, "symmetry": "B1g", "relative_intensity": null, "raman_active": true, "kinetic_energy": "Rb 68%, Br 29%"}, {"frequency_cm-1": 87, "symmetry": "B1u (∥ c)", "relative_intensity": 11, "raman_active": false, "kinetic_energy": "Br 65%, Rb 35%"}, {"frequency_cm-1": 89, "symmetry": "B2u (∥ b)", "relative_intensity": 11, "raman_active": false, "kinetic_energy": "Rb 51%, Br 47%"}, {"frequency_cm-1": 92, "symmetry": "B3u (∥ a)", "relative_intensity": 15, "raman_active": false, "kinetic_energy": "Rb 61%, Br 39%"}, {"frequency_cm-1": 97, "symmetry": "Ag", "relative_intensity": null, "raman_active": true, "kinetic_energy": "Br 54%, Rb 46%"}, {"frequency_cm-1": 104, "symmetry": "B2u (∥ b)", "relative_intensity": 3, "raman_active": false, "kinetic_energy": "Br 88%"}, {"frequency_cm-1": 131, "symmetry": "B2u (∥ b)", "relative_intensity": 7, "raman_active": false, "kinetic_energy": "Br 94%"}, {"frequency_cm-1": 278, "symmetry": "B3u (∥ a)", "relative_intensity": 100, "raman_active": false, "kinetic_energy": "Li 92%", "motion": "stretches Li–Br"}, {"frequency_cm-1": 284, "symmetry": "B1g", "relative_intensity": null, "raman_active": true, "kinetic_energy": "Li 93%", "motion": "stretches Li–Br"}, {"frequency_cm-1": 299, "symmetry": "B1u (∥ c)", "relative_intensity": 80, "raman_active": false, "kinetic_energy": "Li 90%", "motion": "stretches Li–Br"}, {"frequency_cm-1": 326, "symmetry": "B3g", "relative_intensity": null, "raman_active": true, "kinetic_energy": "Li 99%", "motion": "stretches Li–Br"}, {"frequency_cm-1": 336, "symmetry": "B2u (∥ b)", "relative_intensity": 87, "raman_active": false, "kinetic_energy": "Li 92%", "motion": "stretches Li–Br"}, {"frequency_cm-1": 360, "symmetry": "Ag", "relative_intensity": null, "raman_active": true, "kinetic_energy": "Li 98%", "motion": "stretches Li–Br"}]}, "ground_state": {"method": "r²SCAN+rVV10", "program": "dft", "energy_above_hull_meV_per_atom": 1, "magnetic_order": "none"}, "notes_on_the_results": {"notes": ["The second strongest line, at 336 cm⁻¹, is 87% as strong as the strongest, so a small error could make them change places.", "The Born charges, as means over directions and each element's atoms, are 1.19 for Rb, 1.01 for Li and −1.10 for Br.", "The lowest vibration at Γ, at 7i cm⁻¹, is too near zero to tell whether the crystal would distort."]}, "run_times": {"this_property": ["r²SCAN+rVV10 finite-difference Γ-point phonons with their ground state (8 atoms, 48 k-points): 24 s on 16 vCPUs (AMD EPYC).", "r²SCAN DFPT permittivity and Born charges with their ground state (8 atoms, 48 k-points, further k-points of its own for the field's response): 10 s on 16 vCPUs (AMD EPYC).", "Together these used 9.1 vCPU-minutes."]}}